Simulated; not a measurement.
{"formula": "K7AuH5", "space_group": "Cmcm", "property": "Mössbauer parameters", "of": {"nucleus": "197Au"}, "method": {"name": "r²SCAN+rVV10", "program": "dft", "known_error": "In our tests on ten salts, and no alloy, its splittings missed the measured ones by 0.4 mm/s on average, and by as much where they were small."}, "notes": ["The parameters are for atoms at rest. They are calculated with harder PAW data than usual. Velocities are for the γ ray of 77.3 keV.", "Spin–orbit coupling is left out, which can move the gradients at and beside Au. In our tests it moved some heavy elements' by next to nothing, and Bi's in Bi₂Se₃ by over half.", "The line was fitted to shifts from −1.47 to +2.45 mm/s, so one outside that range may be further off."], "caution": "Some of these results are doubtful; see the notes after them.", "structure": {"cell": {"a": 4.055, "b": 13.33, "c": 24.941}, "sites": [["K", "4c", 0, 0.4801, 0.25], ["K", "8f", 0, 0.0904, 0.6043], ["K", "8f", 0, 0.177, 0.1633], ["K", "8f", 0, 0.365, 0.5317], ["Au", "4c", 0, 0.7866, 0.25], ["H", "4a", 0, 0, 0], ["H", "8f", 0, 0.2729, 0.0675], ["H", "8f", 0, 0.4574, 0.6328]], "relaxed_in": "r²SCAN+rVV10", "starting_structure": "a calculated one from the Alexandria database"}, "values": {"sites": {"Au": {"isomer_shift_mm_per_s": null, "quadrupole_splitting_mm_per_s": null}}}, "ground_state": {"method": "r²SCAN+rVV10", "program": "dft", "energy_above_hull_meV_per_atom": 56, "magnetic_order": "none"}, "notes_on_the_results": {"notes": ["At Au the isomer shift comes out as +7.26 mm/s.", "At Au the quadrupole splitting comes out as 1.06 mm/s in size. That isn't given as a value, since a coarser mesh of k-points changes it by 0.54 mm/s.", "The isomer shift is against a source in Pt, from the density at the nucleus by a straight line that is fitted to the measured shifts of 12 sites. It misses those by nearly a fifth of their range, so the shift isn't given as a value.", "The remaining notes are on the crystal's structure and ground state.", "The ground state's Fermi level lies about 0.7 eV above a gap of about 2.3 eV, with 2 electrons between them for every 26 atoms."]}, "run_times": {"this_property": ["r²SCAN+rVV10 single point with electric field gradients, 2 runs (26 atoms, 800 eV cutoff): 61 s (80 k-points) and 1.8 min (216 k-points) on 16 vCPUs (Intel Xeon)."]}}